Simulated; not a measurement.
{"subject": "A step of wet etching: the Si–N bond of Si(NH₂)₃–NH₂, attacked in water by OH⁻, with no further water molecules", "context": "The cluster is a free molecule that stands for one site of silicon nitride, with no lattice to hold it. The etchant is met in TMAH, KOH and ammonia baths. Clusters and etchants are crossed systematically, so this needn't be a workable etch, and one step's rate isn't a film's etch rate.", "cluster_smiles": "N[Si:1](N)(N)[NH2:2]", "etchant_smiles": "[OH-:3]", "numbered_atoms": "1 is the centre, 2 leaves it, and 3 or an atom like it attacks. Protons on N, O, S and halogens are free to move, so the names are of the starting forms.", "total_charge": -1, "method": {"search": "A learned potential (OrbMol-v2), with a correction for the solvent that we fitted to DFT, searched at random for the complexes, intermediates and saddles, with protons passing directly or by way of the other molecules. It kept only paths on which the named etchant breaks the named bond, though a water may bind the centre too, and which leave the cluster's other bonds whole. So an attack by another of the molecules, on another bond or on a capping group may be faster. Most of that search ran on a quicker network that we taught to copy the potential, which then refined the lowest. All structures are closed shells, so no path by way of radicals, or of the solid's own electrons and holes, was searched.", "structures_and_vibrations": "B3LYP-D4 in PySCF, in a C-PCM continuum of water with SMD's radii (but at least 2 Å for metals), then converged the lowest candidates, followed each saddle downhill to both its ends by relaxations in short steps, and gave the vibrations, by differences of its forces. Its basis is def2-SVP on H to F, and def2-TZVP on heavier atoms without the main groups' f functions, with diffuse functions on N, chalcogens and halogens. Every structure, vibration and energy here is from DFT or beyond. ", "energies": "Final energies are single points by PySCF, in the def2-TZVPD basis with density fitting, in SMD's continuum of water at 25 °C, with SMD18's radii for Br and I and at least 2 Å for each metal. Elements past Kr have def2's scalar-relativistic core potentials, and there is no other relativity, no spin–orbit coupling and no counterpoise correction. The second continuum is C-PCM, with 1.2 times the van der Waals radii (1.32 Å for H, and at least 2.4 Å for metals) and no surface tensions. The values in a vacuum are on the same structures. There most ions with two or more negative charges don't bind their last electrons, which only the basis holds in. CCSD(T) is a composite estimate of its basis limit in a vacuum, with ωB97M-V's solvation energy added: Hartree–Fock in quadruple zeta, MP2's correlation extrapolated from triple and quadruple zeta (both by PySCF), and Psi4's DLPNO-CCSD(T) less its local MP2 in triple zeta, with its normal cut-offs, but for a tight one on pairs and looser ones on triples. The bases are jun-cc-pV(n+d)Z for H, B to F and Al to Cl, cc-pwCVnZ for the d block, and aug-cc-pwCVnZ less its highest diffuse shell for the heavier p block, with core potentials from Cu on. The d block's outer cores and the heavier p block's d shells are correlated, and other cores are frozen. On 14 small reactions of ours, the local approximation was 0.014 eV (0.6% of their mean size) from canonical CCSD(T) on average, and at most 0.04 eV (3%), and bound every complex a little too weakly.", "charges_and_bond_orders": "Charges, Wiberg's bond orders (both in intrinsic atomic orbitals) and frontier levels are ωB97M-V's in SMD. Atoms are numbered by their lines in that point's own structure, and angles are in degrees.", "free_energies": "A free energy adds to each method's energy the zero-point and thermal terms of a rigid rotor and harmonic oscillator, with Grimme's free-rotor entropy for soft modes, at 1 mol/L. Each state is the lowest arrangement that was found for it, with no symmetry number or entropy of conformers, so values are for one bond. Changes of conformer and of hydrogen bonds, the moves of protons away from an intermediate's centre or within the reactants' and products' complexes, and a metal's uptake of water are all taken to be fast.", "barriers_and_rates": "The barrier is the largest rise in free energy along the path, from the separate reactants, their complex, or any intermediate that is reached before that rise's top. B3LYP-D4, with estimated thermal terms, judges which minima off the path are so reached. But where such a minimum seemed deep enough to raise the barrier, and its way in lay within about 30 kJ/mol of that top, ωB97M-V at 25 °C settles it for all methods. Every method's barrier is along the path that is lowest by ωB97M-V, which needn't be its own lowest. Rates are Eyring's, with no tunnelling or recrossing. The continuum is that of pure water at 25 °C at every temperature, which is a rough stand-in for a hot or concentrated bath, and its own entropy is counted in the energy. Bringing molecules together costs a gas's entropy here, so a barrier from the separate reactants probably grows too fast with temperature, by roughly 15 kJ/mol in 100 K, and these rates give no reliable activation energy."}, "known_errors": "These calculations missed their check against measurements, in every method. On 31 measured rates of molecules in water, ωB97M-V's barriers are 13 kJ/mol (17%) off on average, which is over a hundredfold in rate. It orders 49 of 53 clearly different pairs of molecules' rates rightly, but its differences are about as far off as the measured ones are large. Against 19 etch rates of Si, Ge and their compounds, each taken as one site's barrier, it's 27 kJ/mol (30%) off, and orders only 16 of 21 clear pairs rightly, so it doesn't predict selectivities. Its 22 activation energies are 30 kJ/mol (51%) too low on average. No molecule tested an oxidation, fluoride's attack on Si, or any bond of Si or Ge but Si–O, and nothing tested HfO₂, ZrO₂, a low-k film or any III–V compound but AlN. For Si–N bonds, ωB97M-V's barriers are 38 kJ/mol (40%) too low on average against six etch rates of silicon nitride, and they wrongly make it faster than silica in dilute HF. The continuum alone hydrates a small ion too weakly, so with few waters the separate reactants lie too high, by tens of kJ/mol where there are none, and the levels above them are too low. The barrier can still be much higher, with so little water to carry a proton or hydrate the group that leaves. Water's own path also runs in such a bath, so a barrier above water's doesn't mean that this etchant slows the step. In our own tests, three new searches in place of the one, with an earlier and less thorough way of following them up, moved 102 barriers by 4 kJ/mol (6%) on average, 13 of them by over 10, and by at most 26. Converging and vibrating the structures again in a triple-zeta basis on every atom moved 21 smaller cases' barriers by 1.2 kJ/mol (1.4%) on average, and by at most 4. The forces leave out the grid's response. Adding it, on a finer grid, moved 34 structures' free energies by 0.3 kJ/mol on average (0.4% of a typical barrier), and by at most 3.", "separate_reactants": {"about": "The zero of every level is the cluster alone at 1 mol/L, and the etchant together with its waters at 1 mol/L, each in the continuum.", "cluster": {"centre": "Si2", "centre's_charge": 1.73, "centre's_neighbours": [{"atoms": "Si2–N5", "group": "NH₂, which leaves", "length_ang": 1.724, "bond_order": 0.8, "charge": -1.06, "hydrogen_bonds_accepted": 0}, {"atoms": "Si2–N1", "group": "NH₂", "length_ang": 1.724, "bond_order": 0.8, "charge": -1.06, "hydrogen_bonds_accepted": 0, "angle_from_the_leaving_atom": 103}, {"atoms": "Si2–N3", "group": "NH₂", "length_ang": 1.724, "bond_order": 0.8, "charge": -1.06, "hydrogen_bonds_accepted": 0, "angle_from_the_leaving_atom": 103}, {"atoms": "Si2–N4", "group": "NH₂", "length_ang": 1.724, "bond_order": 0.8, "charge": -1.06, "hydrogen_bonds_accepted": 0, "angle_from_the_leaving_atom": 123}], "highest_filled_eV": -9.204, "lowest_empty_eV": 0.841}, "etchant_with_its_waters": {"molecules": "OH⁻", "highest_filled_eV": -9.125}}, "mechanism": "associative: the centre takes a new group, and the bond breaks afterwards", "lowest_path_found": [{"point": "the reactants' complex", "molecules": "SiH₈N₄ + OH⁻", "free_energy_at_25_C_kJ_per_mol": {"ωB97M-V": 16.2, "PBE0-D3(BJ)": 15.4, "r²SCAN-D4": 13.2, "LC-ωPBE-D3(BJ)": 19.6, "CCSD(T)": 16.0, "ωB97M-V in C-PCM": 8.7}, "energy_without_thermal_terms_by_ωB97M-V_kJ_per_mol": -8.8, "centre": "Si2", "centre's_charge": 1.72, "centre's_neighbours": [{"atoms": "Si2–N5", "group": "NH₂, which leaves", "length_ang": 1.728, "bond_order": 0.79, "charge": -1.06, "hydrogen_bonds_accepted": 0}, {"atoms": "Si2–N1", "group": "NH₂", "length_ang": 1.729, "bond_order": 0.78, "charge": -1.06, "hydrogen_bonds_accepted": 0, "angle_from_the_leaving_atom": 103}, {"atoms": "Si2–N3", "group": "NH₂", "length_ang": 1.726, "bond_order": 0.79, "charge": -1.06, "hydrogen_bonds_accepted": 0, "angle_from_the_leaving_atom": 122}, {"atoms": "Si2–N4", "group": "NH₂", "length_ang": 1.715, "bond_order": 0.82, "charge": -1.08, "hydrogen_bonds_accepted": 0, "angle_from_the_leaving_atom": 104}]}, {"point": "saddle 1", "what": "Between the two ends of its descents, Si2–O6 forms.", "unstable_mode_per_cm": "164i", "that_mode_mostly_changes": ["Si2–O6"], "free_energy_at_25_C_kJ_per_mol": {"ωB97M-V": 54.3, "PBE0-D3(BJ)": 59.9, "r²SCAN-D4": 53.2, "LC-ωPBE-D3(BJ)": 64.1, "CCSD(T)": 55.2, "ωB97M-V in C-PCM": 37.6}, "energy_without_thermal_terms_by_ωB97M-V_kJ_per_mol": 19.4, "centre": "Si2", "centre's_charge": 1.71, "centre's_neighbours": [{"atoms": "Si2–N5", "group": "NH₂, which leaves", "length_ang": 1.744, "bond_order": 0.76, "charge": -1.06, "hydrogen_bonds_accepted": 0}, {"atoms": "Si2–N1", "group": "NH₂", "length_ang": 1.744, "bond_order": 0.76, "charge": -1.06, "hydrogen_bonds_accepted": 0, "angle_from_the_leaving_atom": 116}, {"atoms": "Si2–N3", "group": "NH₂", "length_ang": 1.77, "bond_order": 0.72, "charge": -1.07, "hydrogen_bonds_accepted": 0, "angle_from_the_leaving_atom": 99}, {"atoms": "Si2–N4", "group": "NH₂", "length_ang": 1.744, "bond_order": 0.77, "charge": -1.06, "hydrogen_bonds_accepted": 0, "angle_from_the_leaving_atom": 122}, {"atoms": "Si2–O6", "group": "OH", "length_ang": 2.516, "bond_order": 0.18, "charge": -1.17, "hydrogen_bonds_accepted": 0, "angle_from_the_leaving_atom": 79}]}, {"point": "intermediate 1", "what": "an adduct", "molecules": "SiH₉N₄O⁻", "free_energy_at_25_C_kJ_per_mol": {"ωB97M-V": 26.7, "PBE0-D3(BJ)": 31.3, "r²SCAN-D4": 23.8, "LC-ωPBE-D3(BJ)": 35.7, "CCSD(T)": 22.1, "ωB97M-V in C-PCM": -3.2}, "energy_without_thermal_terms_by_ωB97M-V_kJ_per_mol": -17.1, "centre": "Si2", "centre's_charge": 1.68, "centre's_neighbours": [{"atoms": "Si2–N5", "group": "NH₂, which leaves", "length_ang": 1.771, "bond_order": 0.72, "charge": -1.06, "hydrogen_bonds_accepted": 0}, {"atoms": "Si2–N1", "group": "NH₂", "length_ang": 1.779, "bond_order": 0.71, "charge": -1.07, "hydrogen_bonds_accepted": 0, "angle_from_the_leaving_atom": 119}, {"atoms": "Si2–N3", "group": "NH₂", "length_ang": 1.864, "bond_order": 0.6, "charge": -1.09, "hydrogen_bonds_accepted": 0, "angle_from_the_leaving_atom": 91}, {"atoms": "Si2–N4", "group": "NH₂", "length_ang": 1.777, "bond_order": 0.72, "charge": -1.06, "hydrogen_bonds_accepted": 0, "angle_from_the_leaving_atom": 124}, {"atoms": "Si2–O6", "group": "OH", "length_ang": 1.852, "bond_order": 0.48, "charge": -1.01, "hydrogen_bonds_accepted": 0, "angle_from_the_leaving_atom": 87}]}, {"point": "saddle 2", "what": "Between the two ends of its descents, Si2–N5 breaks and H15 moves from O6 to N5.", "unstable_mode_per_cm": "239i", "that_mode_mostly_changes": ["Si2–N5", "N5–H15"], "free_energy_at_25_C_kJ_per_mol": {"ωB97M-V": 78.5, "PBE0-D3(BJ)": 79.4, "r²SCAN-D4": 72.3, "LC-ωPBE-D3(BJ)": 90.3, "CCSD(T)": 76.5, "ωB97M-V in C-PCM": 47.0}, "energy_without_thermal_terms_by_ωB97M-V_kJ_per_mol": 43.9, "centre": "Si2", "centre's_charge": 1.73, "centre's_neighbours": [{"atoms": "Si2–N5", "group": "NH₂, which leaves", "length_ang": 2.488, "bond_order": 0.23, "charge": -1.16, "hydrogen_bonds_accepted": 1}, {"atoms": "Si2–N1", "group": "NH₂", "length_ang": 1.741, "bond_order": 0.76, "charge": -1.06, "hydrogen_bonds_accepted": 0, "angle_from_the_leaving_atom": 84}, {"atoms": "Si2–N3", "group": "NH₂", "length_ang": 1.772, "bond_order": 0.72, "charge": -1.07, "hydrogen_bonds_accepted": 0, "angle_from_the_leaving_atom": 175}, {"atoms": "Si2–N4", "group": "NH₂", "length_ang": 1.741, "bond_order": 0.76, "charge": -1.06, "hydrogen_bonds_accepted": 0, "angle_from_the_leaving_atom": 84}, {"atoms": "Si2–O6", "group": "OH", "length_ang": 1.683, "bond_order": 0.69, "charge": -1.01, "hydrogen_bonds_accepted": 0, "angle_from_the_leaving_atom": 71}], "other_changing_bonds": [{"atoms": "N5–H15", "length_ang": 1.658, "bond_order": 0.18}]}, {"point": "the products' complex", "molecules": "SiH₆N₃O⁻ + NH₃", "free_energy_at_25_C_kJ_per_mol": {"ωB97M-V": -45.1, "PBE0-D3(BJ)": -43.7, "r²SCAN-D4": -52.0, "LC-ωPBE-D3(BJ)": -37.7, "CCSD(T)": -48.5, "ωB97M-V in C-PCM": -63.4}, "energy_without_thermal_terms_by_ωB97M-V_kJ_per_mol": -77.8, "centre": "Si2", "centre's_charge": 1.72, "centre's_neighbours": [{"atoms": "Si2–N5", "group": "NH₃, which leaves", "length_ang": 3.729, "bond_order": 0, "charge": -0.92, "hydrogen_bonds_accepted": 0}, {"atoms": "Si2–N1", "group": "NH₂", "length_ang": 1.746, "bond_order": 0.75, "charge": -1.07, "hydrogen_bonds_accepted": 0}, {"atoms": "Si2–N3", "group": "NH₂", "length_ang": 1.755, "bond_order": 0.71, "charge": -1.08, "hydrogen_bonds_accepted": 0}, {"atoms": "Si2–N4", "group": "NH₂", "length_ang": 1.754, "bond_order": 0.71, "charge": -1.08, "hydrogen_bonds_accepted": 0}, {"atoms": "Si2–O6", "group": "O", "length_ang": 1.594, "bond_order": 1.01, "charge": -1.24, "hydrogen_bonds_accepted": 1}], "imaginary_modes_counted_as_real_per_cm": ["38i"]}], "barrier": {"at_25_C_kJ_per_mol": {"ωB97M-V": 78.5, "PBE0-D3(BJ)": 79.4, "r²SCAN-D4": 72.3, "LC-ωPBE-D3(BJ)": 90.3, "CCSD(T)": 76.5, "ωB97M-V in C-PCM": 50.2}, "range_over_the_methods_kJ_per_mol": 40.1, "that_range_as_percent_of_ωB97M-V's_barrier": 51, "by_ωB97M-V_it_runs": "from the separate reactants to saddle 2", "its_parts_by_ωB97M-V_kJ_per_mol": {"energy_in_a_vacuum": -108.5, "the_continuum": 152.4, "zero_point_energy": 4.7, "thermal_enthalpy": -2.7, "minus_T_times_entropy": 32.6}, "the_same_rise_by_the_structures'_B3LYP-D4_kJ_per_mol": 94.6}, "rates": [{"celsius": 25, "barrier_by_ωB97M-V_kJ_per_mol": 78.5, "log10_of_the_rate_per_second_with_1_mol_per_L_of_etchant": {"ωB97M-V": -1.0, "PBE0-D3(BJ)": -1.1, "r²SCAN-D4": 0.1, "LC-ωPBE-D3(BJ)": -3.0, "CCSD(T)": -0.6, "ωB97M-V in C-PCM": 4.0}, "log10_of_the_dilute_rate_constant_from_the_separate_reactants_by_ωB97M-V_L_per_mol_s": -1.0}, {"celsius": 80, "barrier_by_ωB97M-V_kJ_per_mol": 84.5, "log10_of_the_rate_per_second_with_1_mol_per_L_of_etchant": {"ωB97M-V": 0.4, "PBE0-D3(BJ)": 0.2, "r²SCAN-D4": 1.3, "LC-ωPBE-D3(BJ)": -1.4, "CCSD(T)": 0.7, "ωB97M-V in C-PCM": 5.0}}], "net_reaction": {"about": "That bond's reaction with the neutral reagent, between separate molecules in the continuum with no explicit water, each at 1 mol/L but for water, which is pure. Against eight measured equilibria, ωB97M-V's net reactions are 28 kJ/mol (109%) too favourable for the four in which HF replaces a borate's OH, and 6 (47%) off on average for the rest.", "smiles": "N[Si](N)(N)N + O >> N + N[Si](N)(N)O", "free_energy_at_25_C_kJ_per_mol": {"ωB97M-V": -51.2, "PBE0-D3(BJ)": -48.8, "r²SCAN-D4": -53.6, "LC-ωPBE-D3(BJ)": -48.7, "CCSD(T)": -50.5, "ωB97M-V in C-PCM": -54.9}, "energy_without_thermal_terms_by_ωB97M-V_kJ_per_mol": -41.9}, "starts_in_the_search": 14481, "series": ["Si–NH₂, with NH₂ or OH on the centre, in which what changes is the number of OH groups on the centre", "Si–NH₂, with NH₂ or F on the centre, in which what changes is the number of F groups on the centre", "Si–NH₂, with NH₂ or NHSiH₃ on the centre, in which what changes is the number of NHSiH₃ groups on the centre", "Si(NH₂)₃ bound to N, in which what changes is the group that leaves", "Si(NH₂)₃–NH₂ with each etchant"], "structures_ang": {"the separate cluster": ["N -1.198 -1.166 0.421", "Si 0.000 -0.001 -0.001", "N 0.064 1.573 0.702", "N -0.334 0.322 -1.661", "N 1.466 -0.730 0.536", "H -1.166 -1.616 1.333", "H -2.162 -1.032 0.125", "H -0.646 2.262 0.464", "H 0.356 1.682 1.670", "H -0.529 -0.448 -2.296", "H 0.169 1.063 -2.143", "H 2.333 -0.197 0.517", "H 1.647 -1.711 0.332"], "the reactants' complex": ["N 0.086 1.677 -0.945", "Si 0.274 0.015 -0.507", "N 1.533 0.071 0.673", "N -0.960 -0.897 0.260", "N 0.476 -0.758 -2.039", "O -1.650 -0.524 3.125", "H 0.039 2.381 -0.211", "H -0.544 1.922 -1.705", "H 1.769 -0.768 1.197", "H 2.368 0.624 0.493", "H -1.770 -1.188 -0.283", "H -1.217 -0.714 1.243", "H 0.517 -1.774 -2.085", "H 1.103 -0.348 -2.729", "H -2.025 0.281 3.513"], "saddle 1": ["N 0.109 0.873 1.463", "Si -0.109 -0.140 0.061", "N -1.152 -1.448 0.636", "N -1.184 0.544 -1.130", "N 1.277 -1.091 -0.402", "O 1.407 1.634 -0.881", "H 0.905 1.505 1.462", "H 0.041 0.396 2.361", "H -0.752 -2.057 1.350", "H -2.083 -1.174 0.950", "H -1.782 -0.125 -1.613", "H -0.759 1.177 -1.802", "H 1.072 -1.984 -0.849", "H 1.007 2.493 -0.686", "H 2.003 -0.603 -0.920"], "intermediate 1": ["N 0.149 0.882 1.511", "Si 0.084 0.066 -0.069", "N -1.019 -1.308 0.541", "N -1.192 0.602 -1.182", "N 1.344 -1.106 -0.491", "O 1.204 1.373 -0.750", "H 0.938 1.487 1.726", "H -0.124 0.359 2.340", "H -0.599 -1.841 1.306", "H -1.909 -0.965 0.910", "H -1.916 -0.067 -1.432", "H -0.927 1.147 -1.998", "H 1.048 -2.058 -0.693", "H 0.840 2.253 -0.584", "H 2.079 -0.824 -1.134"], "saddle 2": ["N 0.151 1.048 -1.270", "Si -0.217 0.291 0.254", "N -0.383 1.759 1.231", "N 0.973 -0.522 1.231", "N -0.201 -1.814 -1.072", "O -1.747 -0.406 0.315", "H 0.520 0.465 -2.016", "H 0.649 1.935 -1.231", "H -1.053 2.443 0.877", "H -0.603 1.603 2.215", "H 1.458 -1.317 0.827", "H 1.624 0.071 1.742", "H -0.041 -1.755 -2.084", "H 0.389 -2.590 -0.754", "H -1.518 -1.211 -0.265"], "the products' complex": ["N -0.707 -0.865 2.307", "Si -0.251 -0.467 0.669", "N 1.340 0.232 0.913", "N -1.511 0.669 0.225", "N 0.749 0.028 -2.889", "O -0.157 -1.604 -0.444", "H -0.062 -1.437 2.850", "H -1.658 -1.195 2.464", "H 1.893 0.398 0.073", "H 1.411 1.050 1.517", "H 0.446 -0.515 -2.065", "H -1.561 0.926 -0.760", "H 0.058 0.770 -3.021", "H 1.620 0.496 -2.627", "H -1.608 1.514 0.788"]}, "run_times": ["search by a learned potential (OrbMol-v2) plus a model of solvation, 3 runs (12 to 15 atoms): 99 to 1,021 s each on 16 vCPUs (AMD EPYC).", "convergence of saddles, with the descents to their ends, by B3LYP-D4 in C-PCM water, in PySCF, 2 runs (15 atoms): 330 to 348 s each on 4 vCPUs (AMD EPYC).", "relaxation of the lowest candidates by B3LYP-D4 in C-PCM water, in PySCF, 9 runs (2 to 15 atoms): 13 to 238 s each on 4 vCPUs (AMD EPYC, Intel Xeon).", "vibrations by B3LYP-D4 in C-PCM water, in PySCF, 10 runs (2 to 15 atoms): 4 to 389 s each on 4 vCPUs (AMD EPYC, Intel Xeon).", "search by a learned potential (OrbMol-v2) plus a model of solvation, 3 runs (2 to 4 atoms): 10 to 15 s each on 4 vCPUs (AMD EPYC).", "def2-TZVPD single points in PySCF, in four functionals in SMD water, and in ωB97M-V also in C-PCM and a vacuum, 10 runs (2 to 15 atoms): 11 to 315 s each on 4 vCPUs (AMD EPYC, Intel Xeon)."]}